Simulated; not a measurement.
{"material": "Co₂Si on BP(001)", "family": "semiconductors under one contact", "design": {"semiconductor": "BP", "face": "(001)", "contact": "Co2Si"}, "name": "Co₂Si on BP(001)", "semiconductor": "BP", "semiconductor_face": "(001)", "contact": "Co2Si", "contact_structure": "Co₂Si type", "contact_space_group": "Pnma", "spin": "collinear, started from parallel moments", "terminating_element": null, "segregated_element": null, "method": "Periodic cells of alternating semiconductor and contact, each with two interfaces and its own orientation of the contact, which takes the strain. The learned potential PET-MAD chose each cell's endings and arrangement. Our DFT code then relaxed all but the semiconductor's middle in r²SCAN (PAW, 480 eV). A barrier joins r²SCAN's Fermi level to the bulk's HSE06 band edges through the electrostatic potential in that middle, with spin–orbit coupling in the valence edge. It and the interface energy are means of the cell's two interfaces. The interface energy is against the bulk semiconductor and the strained contact, whose strain energy is r²SCAN's, at the chemical potentials given, which are in the middle of any range that is left free, and against the pure element for any added atoms. What any stress in that crystal adds to their difference is taken out. The comparison with measurements doesn't test that strain energy. The interface energy with no reservoir has each cell at the potentials that favour it least, of those that the two crystals allow. A relaxation has settled once its forces are under 0.12 eV/Å and the next step promises under 0.03 eV, or once they are under 0.35 eV/Å and two steps have gained under 0.03 eV.", "check_against_measurements": {"summary": "The calculated electron barriers were compared with 84 published values, for cleanly laid metals and a few silicides on 16 semiconductors, and their difference between two semiconductors under one contact was 0.42 eV off (root mean square), or 0.38 eV without two partly finished cases. Diamond, SiC, GaN and ZnO were then set aside, as their barriers had been 0.6 to 1.2 eV off in separate checks of changing the contact, and on the other eleven it was 0.30 eV off, against 0.58 eV for predicting none, with barriers that were 0.16 eV too low on average, and nearly 0.4 eV on ZnS, ZnTe and CdTe. The difference between two contacts on one III–V crystal was worse than predicting none, and so was that between two nitrides or other such compounds on Si or Ge. On Ge, counting a later comparison, six of the seven contacts that were calculated under 0.35 eV measure 0.49 to 0.60. The ordered alloys, InAs, GaSb, AlSb, AlP, BP, BAs, BeTe, CdSe, the polar faces of CdS, compound contacts on any of these but Si and Ge, hole barriers, interface energies and the effect of changing the face are unchecked.", "properties": {"electron barrier": {"bar": "missed, with an error in a change of 0.42 eV, against a bar of 0.40 and 1.50 for predicting no change, once two partly finished cases are counted", "least_change_taken_as_resolved": "0.45 eV"}}, "failed": {"a barrier's change between two contacts on one III–V crystal": "an error in a change of 0.22 eV, against a bar of 0.40 and 0.17 for predicting no change", "a barrier's change between two nitrides or other such compounds on Si or Ge": "an error in a change of 0.36 eV, against a bar of 0.40 and 0.26 for predicting no change"}}, "notes": ["every interface is clean and at 0 K; the search lets the outer 3 to 4 Å of each crystal mix, which for a reactive metal can take up most or all of the contact, as that may be only 11 Å thick", "the search is short and can miss the lowest arrangement, and the barriers have no image lowering or band bending", "the k-mesh is shifted to leave out the zone's centre, so states at a band's very edge aren't sampled; a negative barrier means that the Fermi level lies in the band, and its size is rough", "VASP supplied the band edges' small steps from the k-mesh to the true extrema, and the spin–orbit shift"], "caution": "Some of these results are doubtful; see the notes after them.", "electron_barrier_eV": 1.33, "hole_barrier_eV": 0.61, "hse06_band_gap_eV": 1.95, "interface_energy_J_per_m2": 1.52, "interface_energy_with_no_reservoir_J_per_m2": 1.96, "values_are": "means over the cells", "cells_without_a_result": 0, "barrier_standard_error_eV": 0.1, "barrier_standard_error_is": "from the 0.14 eV by which such a contact's cells usually scatter", "chemical_potentials_against_the_elements_eV": {"B": -0.48, "P": -0.48, "Co": -0.25, "Si": -0.5}, "cells": [{"contact_face": "(100)", "contact_strains_percent": [2.9, -3.3], "area_angstrom2": 51.3, "formula": "B45Co37P50Si20", "electron_barrier_eV": 1.29, "hole_barrier_eV": 0.66, "interface_energy_J_per_m2": 1.66, "k_mesh": [4, 4, 1], "largest_force_eV_per_angstrom": 0.112, "relaxation_settled": true, "thickest_mixed_layer_angstrom": 0.0, "contact_atoms": 57, "contact_atoms_over_3.6_angstrom_from_the_semiconductors": 37, "structure_from_the_learned_potential": {"lattice_angstrom": [[3.205, 6.409, 0.0], [-6.409, 3.205, 0.0], [-1.207, -3.268, 34.36]], "species": ["Co", "Co", "Si", "Si", "Si", "Si", "Co", "Co", "Co", "Co", "Co", "Co", "Si", "Si", "Co", "Si", "Co", "Si", "Co", "Co", "P", "P", "P", "P", "P", "B", "B", "B", "B", "B", "P", "P", "P", "P", "P", "B", "B", "B", "B", "B", "P", "P", "P", "P", "P", "B", "B", "B", "B", "B", "P", "P", "P", "P", "P", "B", "B", "B", "B", "B", "P", "P", "P", "P", "P", "B", "B", "B", "B", "B", "P", "P", "P", "P", "P", "B", "B", "B", "B", "B", "P", "P", "P", "P", "P", "B", "B", "B", "B", "B", "P", "P", "P", "P", "P", "B", "B", "B", "B", "B", "P", "P", "P", "P", "P", "B", "B", "B", "B", "B", "P", "P", "P", "P", "P", "Co", "Co", "Co", "Si", "Si", "Si", "Co", "Si", "Co", "Co", "Co", "Co", "Co", "Co", "Co", "Si", "Si", "Si", "Si", "Co", "Co", "Co", "Co", "Co", "Co", "Co", "Co", "Si", "Si", "Si", "Si", "Co", "Co", "Co", "Co", "Co", "Co"], "cartesian_positions_angstrom": [[-2.697, 5.902, -15.009], [0.521, 4.29, -14.986], [1.546, 6.374, -14.819], [-1.636, 7.992, -14.71], [-4.844, 5.574, -14.413], [-1.632, 4.025, -14.372], [-5.917, 3.497, -14.291], [-2.674, 1.873, -14.24], [-0.578, 6.138, -13.615], [-3.764, 7.754, -13.605], [-0.429, 2.493, -13.231], [-3.613, 3.991, -13.222], [-2.599, 6.177, -12.653], [0.634, 4.56, -12.553], [1.759, 6.665, -12.403], [-5.694, 3.908, -12.097], [-4.682, 5.911, -12.004], [-2.386, 2.266, -11.987], [-1.399, 8.171, -11.982], [-1.472, 4.54, -11.805], [-1.551, 6.393, -10.371], [1.633, 5.998, -10.267], [-4.815, 3.04, -10.196], [1.616, 3.633, -10.126], [-1.63, 3.293, -10.108], [0.024, 6.371, -9.15], [-3.152, 6.461, -9.109], [-3.212, 9.535, -9.08], [-3.23, 3.241, -9.045], [0.007, 3.226, -9.045], [0.012, 1.578, -7.985], [0.012, 7.99, -7.978], [-3.228, 4.851, -7.957], [-0.034, 4.825, -7.916], [-3.162, 7.996, -7.896], [-1.592, 1.599, -6.833], [-4.816, 4.812, -6.813], [1.602, 4.803, -6.8], [-1.627, 4.824, -6.794], [-1.568, 8.001, -6.786], [-4.791, 3.208, -5.674], [1.59, 3.203, -5.668], [1.608, 6.412, -5.677], [-1.608, 3.203, -5.683], [-1.603, 6.41, -5.653], [0.006, 6.408, -4.531], [-3.2, 3.205, -4.533], [-3.211, 6.411, -4.531], [0.008, 0.001, -4.54], [-0.008, 3.205, -4.535], [-3.205, 1.602, -3.399], [-3.205, 4.807, -3.399], [-3.205, 8.012, -3.399], [0.0, 1.602, -3.399], [0.0, 4.807, -3.399], [1.602, 4.807, -2.266], [-1.602, 1.602, -2.266], [-1.602, 4.807, -2.266], [-1.602, 8.012, -2.266], [-4.807, 4.807, -2.266], [1.602, 6.409, -1.133], [-1.602, 3.205, -1.133], [-1.602, 6.409, -1.133], [-4.807, 3.205, -1.133], [1.602, 3.205, -1.133], [-3.205, 6.409, 0.0], [0.0, 0.0, 0.0], [0.0, 3.205, 0.0], [0.0, 6.409, 0.0], [-3.205, 3.205, 0.0], [-3.205, 8.012, 1.133], [0.0, 1.602, 1.133], [0.0, 4.807, 1.133], [-3.205, 1.602, 1.133], [-3.205, 4.807, 1.133], [-1.602, 4.807, 2.266], [-1.602, 8.012, 2.266], [-4.807, 4.807, 2.266], [1.602, 4.807, 2.266], [-1.602, 1.602, 2.266], [-1.602, 6.409, 3.399], [-4.807, 3.205, 3.399], [1.602, 3.205, 3.399], [1.602, 6.409, 3.399], [-1.602, 3.205, 3.399], [-0.0, 3.208, 4.538], [-0.001, 6.41, 4.533], [-3.204, 3.201, 4.536], [-3.203, 6.405, 4.532], [-0.002, 0.003, 4.532], [-0.009, 4.814, 5.673], [-3.199, 1.597, 5.673], [-3.197, 4.803, 5.673], [-3.204, 8.011, 5.657], [-0.008, 1.603, 5.676], [1.602, 4.842, 6.782], [-1.604, 7.977, 6.786], [-4.804, 4.801, 6.788], [-1.608, 1.622, 6.834], [-1.602, 4.789, 6.835], [1.585, 3.241, 7.879], [-4.782, 3.16, 7.896], [1.61, 6.432, 7.959], [-1.618, 6.386, 7.961], [-1.61, 3.205, 8.028], [-3.276, 6.419, 9.033], [-6.348, 3.21, 9.035], [-0.007, 6.398, 9.101], [0.041, 3.222, 9.113], [-3.248, 3.177, 9.144], [0.453, 1.604, 10.126], [-3.215, 8.021, 10.161], [-3.615, 4.833, 10.182], [0.151, 4.825, 10.243], [-0.083, 7.945, 10.318], [-1.71, 7.485, 11.599], [1.685, 5.317, 11.623], [-2.709, 5.044, 12.105], [-0.46, 1.279, 12.221], [-3.737, 3.061, 12.435], [-0.482, 5.239, 12.621], [0.563, 7.483, 12.622], [-3.844, 6.847, 12.835], [-2.711, 9.042, 13.04], [-1.546, 3.218, 13.481], [-4.833, 4.833, 13.552], [-1.749, 6.793, 13.876], [1.397, 5.315, 13.961], [-0.684, 1.084, 14.541], [-3.892, 2.618, 14.618], [-2.829, 4.729, 14.661], [0.378, 3.18, 14.687], [-2.835, 8.778, 15.254], [0.364, 7.141, 15.092], [-3.879, 6.656, 15.259], [-0.688, 5.043, 15.29], [-4.992, 4.47, 15.951], [-1.775, 2.864, 15.927], [1.599, 5.666, 16.337], [-1.578, 7.224, 16.317], [0.522, 3.44, 16.971], [-2.702, 5.047, 16.945], [-0.542, 1.351, 17.093], [-3.736, 2.943, 17.078], [-3.733, 6.96, 17.552], [-0.55, 5.329, 17.567], [-2.686, 9.059, 17.701], [0.509, 7.448, 17.714], [-4.775, 4.848, 18.351], [-1.602, 3.255, 18.343], [1.404, 5.245, 18.729], [-1.794, 6.823, 18.735]]}, "structure_relaxed_in_r2scan": {"lattice_angstrom": [[3.205, 6.409, 0.0], [-6.409, 3.205, 0.0], [-1.225, -3.225, 34.468]], "species": ["Co", "Co", "Si", "Si", "Si", "Si", "Co", "Co", "Co", "Co", "Co", "Co", "Si", "Si", "Co", "Si", "Co", "Si", "Co", "Co", "P", "P", "P", "P", "P", "B", "B", "B", "B", "B", "P", "P", "P", "P", "P", "B", "B", "B", "B", "B", "P", "P", "P", "P", "P", "B", "B", "B", "B", "B", "P", "P", "P", "P", "P", "B", "B", "B", "B", "B", "P", "P", "P", "P", "P", "B", "B", "B", "B", "B", "P", "P", "P", "P", "P", "B", "B", "B", "B", "B", "P", "P", "P", "P", "P", "B", "B", "B", "B", "B", "P", "P", "P", "P", "P", "B", "B", "B", "B", "B", "P", "P", "P", "P", "P", "B", "B", "B", "B", "B", "P", "P", "P", "P", "P", "Co", "Co", "Co", "Si", "Si", "Si", "Co", "Si", "Co", "Co", "Co", "Co", "Co", "Co", "Co", "Si", "Si", "Si", "Si", "Co", "Co", "Co", "Co", "Co", "Co", "Co", "Co", "Si", "Si", "Si", "Si", "Co", "Co", "Co", "Co", "Co", "Co"], "cartesian_positions_angstrom": [[-2.704, 5.864, -15.005], [0.507, 4.262, -14.997], [1.545, 6.377, -14.843], [-1.648, 7.956, -14.652], [-4.85, 5.548, -14.424], [-1.638, 3.977, -14.406], [-5.93, 3.452, -14.26], [-2.685, 1.846, -14.185], [-0.566, 6.118, -13.6], [-3.813, 7.744, -13.62], [-0.426, 2.456, -13.2], [-3.61, 3.971, -13.186], [-2.609, 6.204, -12.633], [0.598, 4.499, -12.509], [1.724, 6.605, -12.42], [-5.735, 3.858, -12.081], [-4.682, 5.854, -11.995], [-2.39, 2.181, -11.911], [-1.405, 8.154, -12.006], [-1.511, 4.536, -11.826], [-1.566, 6.412, -10.354], [1.636, 6.004, -10.239], [-4.814, 3.053, -10.183], [1.625, 3.636, -10.102], [-1.621, 3.28, -10.096], [0.017, 6.376, -9.152], [-3.144, 6.467, -9.096], [-3.202, 9.54, -9.068], [-3.225, 3.257, -9.049], [0.017, 3.223, -9.043], [0.016, 1.584, -7.971], [0.01, 7.998, -7.978], [-3.228, 4.857, -7.946], [-0.033, 4.827, -7.915], [-3.164, 8.002, -7.883], [-1.593, 1.6, -6.833], [-4.814, 4.819, -6.804], [1.599, 4.805, -6.795], [-1.626, 4.824, -6.794], [-1.567, 8.008, -6.785], [-4.789, 3.211, -5.67], [1.589, 3.208, -5.662], [1.606, 6.414, -5.675], [-1.607, 3.204, -5.681], [-1.599, 6.413, -5.654], [0.005, 6.409, -4.531], [-3.199, 3.205, -4.533], [-3.209, 6.412, -4.531], [0.007, 0.002, -4.54], [-0.008, 3.205, -4.533], [-3.205, 1.602, -3.399], [-3.205, 4.807, -3.399], [-3.205, 8.012, -3.399], [0.0, 1.602, -3.399], [0.0, 4.807, -3.399], [1.602, 4.807, -2.266], [-1.602, 1.602, -2.266], [-1.602, 4.807, -2.266], [-1.602, 8.012, -2.266], [-4.807, 4.807, -2.266], [1.602, 6.409, -1.133], [-1.602, 3.205, -1.133], [-1.602, 6.409, -1.133], [-4.807, 3.205, -1.133], [1.602, 3.205, -1.133], [-3.205, 6.409, 0.0], [0.0, 0.0, 0.0], [0.0, 3.205, 0.0], [0.0, 6.409, 0.0], [-3.205, 3.205, 0.0], [-3.205, 8.012, 1.133], [0.0, 1.602, 1.133], [0.0, 4.807, 1.133], [-3.205, 1.602, 1.133], [-3.205, 4.807, 1.133], [-1.602, 4.807, 2.266], [-1.602, 8.012, 2.266], [-4.807, 4.807, 2.266], [1.602, 4.807, 2.266], [-1.602, 1.602, 2.266], [-1.602, 6.409, 3.399], [-4.807, 3.205, 3.399], [1.602, 3.205, 3.399], [1.602, 6.409, 3.399], [-1.602, 3.205, 3.399], [0.002, 3.205, 4.534], [0.001, 6.41, 4.53], [-3.203, 3.201, 4.532], [-3.201, 6.405, 4.528], [-0.002, 0.001, 4.528], [-0.005, 4.809, 5.664], [-3.195, 1.598, 5.666], [-3.192, 4.801, 5.664], [-3.199, 8.011, 5.651], [-0.002, 1.6, 5.666], [1.606, 4.834, 6.77], [-1.597, 7.979, 6.78], [-4.798, 4.798, 6.775], [-1.6, 1.62, 6.822], [-1.596, 4.784, 6.823], [1.592, 3.231, 7.86], [-4.768, 3.165, 7.886], [1.621, 6.43, 7.932], [-1.608, 6.382, 7.939], [-1.601, 3.202, 8.017], [-3.263, 6.401, 9.002], [-6.345, 3.211, 9.006], [0.011, 6.396, 9.078], [0.056, 3.213, 9.104], [-3.234, 3.176, 9.149], [0.458, 1.586, 10.112], [-3.175, 8.006, 10.078], [-3.593, 4.84, 10.174], [0.174, 4.831, 10.21], [-0.071, 7.932, 10.303], [-1.761, 7.602, 11.627], [1.778, 5.407, 11.583], [-2.739, 5.083, 12.155], [-0.462, 1.279, 12.224], [-3.736, 3.125, 12.493], [-0.515, 5.353, 12.413], [0.553, 7.529, 12.559], [-3.826, 6.877, 12.887], [-2.715, 9.067, 13.111], [-1.462, 3.242, 13.459], [-4.93, 4.864, 13.587], [-1.716, 6.792, 13.907], [1.283, 5.291, 13.923], [-0.758, 1.043, 14.572], [-3.909, 2.64, 14.657], [-2.856, 4.736, 14.679], [0.331, 3.156, 14.874], [-2.861, 8.785, 15.33], [0.325, 7.149, 15.149], [-3.902, 6.657, 15.285], [-0.74, 5.047, 15.382], [-5.017, 4.491, 16.006], [-1.798, 2.884, 15.975], [1.551, 5.637, 16.379], [-1.61, 7.213, 16.385], [0.492, 3.456, 17.093], [-2.728, 5.058, 16.981], [-0.576, 1.349, 17.186], [-3.771, 2.938, 17.17], [-3.758, 6.957, 17.604], [-0.587, 5.341, 17.658], [-2.709, 9.07, 17.778], [0.486, 7.464, 17.792], [-4.795, 4.825, 18.454], [-1.658, 3.262, 18.451], [1.394, 5.27, 18.826], [-1.83, 6.839, 18.847]]}}, {"contact_face": "(101)", "contact_strains_percent": [3.9, -5.7], "area_angstrom2": 61.6, "formula": "B60Co46P66Si23", "electron_barrier_eV": 1.38, "hole_barrier_eV": 0.57, "interface_energy_J_per_m2": 1.38, "rough_electron_barriers_at_the_semiconductors_upper_and_lower_faces_from_the_field_in_its_middle_eV": [1.31, 1.44], "k_mesh": [4, 4, 1], "largest_force_eV_per_angstrom": 0.081, "relaxation_settled": true, "thickest_mixed_layer_angstrom": 0.0, "contact_atoms": 69, "contact_atoms_over_3.6_angstrom_from_the_semiconductors": 46, "structure_from_the_learned_potential": {"lattice_angstrom": [[3.205, 6.409, 0.0], [-6.409, 6.409, 0.0], [1.07, -5.71, 36.255]], "species": ["Co", "Co", "Si", "Si", "Co", "Co", "Co", "Co", "Co", "Co", "Si", "Si", "Si", "Si", "Si", "Co", "Co", "Co", "Co", "Co", "Co", "Co", "P", "P", "P", "P", "P", "P", "B", "B", "B", "B", "B", "B", "P", "P", "P", "P", "P", "P", "B", "B", "B", "B", "B", "B", "P", "P", "P", "P", "P", "P", "B", "B", "B", "B", "B", "B", "P", "P", "P", "P", "P", "P", "B", "B", "B", "B", "B", "B", "P", "P", "P", "P", "P", "P", "B", "B", "B", "B", "B", "B", "P", "P", "P", "P", "P", "P", "B", "B", "B", "B", "B", "B", "P", "P", "P", "P", "P", "P", "B", "B", "B", "B", "B", "B", "P", "P", "P", "P", "P", "P", "B", "B", "B", "B", "B", "B", "P", "P", "P", "P", "P", "P", "B", "B", "B", "B", "B", "B", "P", "P", "P", "P", "P", "P", "B", "B", "B", "B", "B", "B", "P", "P", "P", "P", "P", "P", "Co", "Co", "Co", "Co", "Co", "Co", "Si", "Si", "Co", "Si", "Si", "Si", "Si", "Co", "Co", "Co", "Co", "Co", "Co", "Si", "Si", "Co", "Co", "Co", "Co", "Si", "Si", "Co", "Co", "Co", "Co", "Co", "Co", "Si", "Si", "Si", "Si", "Co", "Co", "Co", "Co", "Co", "Co", "Si", "Si", "Co", "Co"], "cartesian_positions_angstrom": [[-1.769, 5.464, -14.43], [-0.326, 8.515, -14.264], [2.335, 5.624, -14.257], [0.858, 2.358, -14.149], [-4.1, 4.495, -13.994], [-2.766, 7.639, -13.948], [-5.212, 6.608, -13.975], [-3.687, 9.951, -13.884], [-1.193, 1.368, -13.786], [0.321, 4.482, -13.736], [-2.014, 3.514, -13.331], [-0.043, 6.595, -13.077], [-1.917, 9.413, -12.738], [-3.182, 5.949, -12.502], [-0.078, 0.509, -12.075], [-0.072, 2.887, -11.999], [-1.958, 11.49, -11.814], [-4.428, 7.889, -11.829], [-1.25, 5.018, -11.761], [1.614, 5.073, -11.763], [-1.568, 7.577, -11.696], [1.157, 7.892, -11.536], [-4.77, 9.668, -10.394], [-1.611, 9.581, -10.367], [-1.584, 3.296, -10.29], [-4.787, 6.445, -10.172], [1.565, 6.392, -10.079], [-1.585, 6.313, -10.046], [-3.19, 9.613, -9.172], [-0.015, 9.631, -9.161], [0.032, 3.216, -9.137], [0.01, 0.037, -9.018], [-3.212, 6.376, -9.008], [-0.006, 6.383, -8.942], [-3.19, 11.199, -7.968], [-3.21, 8.035, -7.966], [0.009, 1.646, -7.948], [-0.002, 8.047, -7.948], [-3.224, 4.771, -7.93], [0.017, 4.762, -7.909], [-1.608, 8.034, -6.813], [-1.599, 1.632, -6.81], [-4.802, 8.032, -6.808], [-1.606, 4.78, -6.798], [1.623, 4.789, -6.8], [-1.61, 11.197, -6.797], [-1.604, 3.203, -5.651], [-1.603, 6.41, -5.689], [-1.61, 9.612, -5.656], [-4.807, 6.412, -5.685], [1.613, 3.204, -5.656], [1.608, 6.415, -5.689], [3.206, 6.412, -4.541], [0.003, 3.205, -4.528], [0.002, 6.41, -4.546], [-0.003, 9.612, -4.526], [-3.204, 6.41, -4.543], [-3.203, 9.612, -4.522], [0.0, 1.602, -3.399], [0.0, 4.807, -3.399], [0.0, 8.012, -3.399], [-3.205, 4.807, -3.399], [-3.205, 8.012, -3.399], [-3.205, 11.216, -3.399], [-1.602, 11.216, -2.266], [-4.807, 8.012, -2.266], [1.602, 4.807, -2.266], [1.602, 8.012, -2.266], [-1.602, 4.807, -2.266], [-1.602, 8.012, -2.266], [-4.807, 6.409, -1.133], [1.602, 3.205, -1.133], [1.602, 6.409, -1.133], [-1.602, 3.205, -1.133], [-1.602, 6.409, -1.133], [-1.602, 9.614, -1.133], [0.0, 9.614, 0.0], [-3.205, 6.409, 0.0], [-3.205, 9.614, 0.0], [3.205, 6.409, 0.0], [0.0, 3.205, 0.0], [0.0, 6.409, 0.0], [-3.205, 4.807, 1.133], [-3.205, 8.012, 1.133], [-3.205, 11.216, 1.133], [0.0, 1.602, 1.133], [0.0, 4.807, 1.133], [0.0, 8.012, 1.133], [1.602, 8.012, 2.266], [-1.602, 4.807, 2.266], [-1.602, 8.012, 2.266], [-1.602, 11.216, 2.266], [-4.807, 8.012, 2.266], [1.602, 4.807, 2.266], [-1.602, 3.205, 3.399], [-1.602, 6.409, 3.399], [-1.602, 9.614, 3.399], [-4.807, 6.409, 3.399], [1.602, 3.205, 3.399], [1.602, 6.409, 3.399], [3.205, 6.408, 4.534], [0.0, 3.205, 4.534], [-0.001, 6.412, 4.535], [0.0, 9.616, 4.536], [-3.205, 6.408, 4.536], [-3.205, 9.611, 4.535], [0.002, 1.601, 5.668], [-0.0, 4.809, 5.667], [-0.002, 8.014, 5.673], [-3.206, 4.807, 5.675], [-3.207, 8.008, 5.673], [-3.206, 11.214, 5.668], [1.606, 8.008, 6.801], [1.6, 4.807, 6.803], [-1.598, 4.805, 6.807], [-1.609, 11.219, 6.807], [-1.607, 8.015, 6.809], [-4.808, 8.01, 6.811], [-1.592, 3.195, 7.937], [1.608, 6.407, 7.939], [-1.599, 6.41, 7.941], [1.595, 3.207, 7.941], [-1.616, 9.62, 7.945], [-4.818, 6.407, 7.95], [0.004, 9.606, 9.046], [-3.207, 6.413, 9.067], [0.013, 6.401, 9.069], [-3.228, 9.643, 9.087], [0.006, 3.182, 9.09], [3.193, 6.41, 9.099], [-3.191, 4.787, 10.178], [-3.23, 8.032, 10.188], [0.019, 8.016, 10.19], [0.008, 4.79, 10.203], [-0.005, 1.58, 10.265], [-3.232, 11.242, 10.272], [-1.615, 8.015, 11.253], [-1.582, 4.782, 11.311], [-4.778, 4.807, 11.318], [-4.794, 7.976, 11.399], [-1.616, 1.628, 11.401], [1.543, 4.816, 11.423], [-1.677, 6.41, 12.344], [-1.516, 9.604, 12.401], [-4.524, 6.348, 12.523], [1.329, 6.463, 12.546], [-1.584, 3.255, 12.559], [1.537, 3.156, 12.572], [-2.944, 8.984, 13.829], [-0.436, 7.129, 13.89], [-3.277, 3.484, 13.934], [-2.933, 6.307, 14.088], [-0.02, 3.199, 14.218], [-2.164, 11.71, 14.296], [-5.823, 7.477, 14.42], [-4.204, 10.61, 14.547], [1.86, 6.353, 14.606], [-0.692, 5.334, 15.036], [1.106, 8.458, 15.04], [-1.983, 7.879, 15.644], [-3.67, 4.748, 15.766], [-4.414, 6.935, 16.087], [-2.759, 10.056, 16.152], [-1.512, 3.758, 16.339], [1.092, 4.675, 16.407], [-0.4, 1.548, 16.433], [0.162, 6.952, 16.414], [-3.241, 12.198, 16.62], [-4.806, 9.007, 16.737], [-2.214, 6.041, 16.884], [-0.6, 9.22, 16.896], [-2.948, 8.23, 17.766], [-4.585, 5.067, 17.799], [-1.943, 2.082, 18.105], [-0.384, 5.29, 18.124], [0.06, 3.166, 18.32], [1.671, 6.337, 18.296], [-5.355, 7.316, 18.357], [-3.744, 10.51, 18.348], [-2.362, 4.199, 18.624], [-0.73, 7.416, 18.632], [-1.595, 9.614, 18.938], [-3.201, 6.403, 18.98], [-4.619, 8.932, 19.768], [-2.99, 12.15, 19.727], [-0.648, 1.521, 20.085], [0.998, 4.677, 20.091], [-4.026, 4.81, 20.35], [-2.404, 8.023, 20.32], [0.138, 8.978, 20.393], [-1.454, 5.752, 20.381], [-1.031, 3.629, 20.689], [0.591, 6.824, 20.555], [-3.151, 10.283, 20.853], [-4.83, 7.09, 20.922]]}, "structure_relaxed_in_r2scan": {"lattice_angstrom": [[3.205, 6.409, 0.0], [-6.409, 6.409, 0.0], [1.112, -5.811, 36.389]], "species": ["Co", "Co", "Si", "Si", "Co", "Co", "Co", "Co", "Co", "Co", "Si", "Si", "Si", "Si", "Si", "Co", "Co", "Co", "Co", "Co", "Co", "Co", "P", "P", "P", "P", "P", "P", "B", "B", "B", "B", "B", "B", "P", "P", "P", "P", "P", "P", "B", "B", "B", "B", "B", "B", "P", "P", "P", "P", "P", "P", "B", "B", "B", "B", "B", "B", "P", "P", "P", "P", "P", "P", "B", "B", "B", "B", "B", "B", "P", "P", "P", "P", "P", "P", "B", "B", "B", "B", "B", "B", "P", "P", "P", "P", "P", "P", "B", "B", "B", "B", "B", "B", "P", "P", "P", "P", "P", "P", "B", "B", "B", "B", "B", "B", "P", "P", "P", "P", "P", "P", "B", "B", "B", "B", "B", "B", "P", "P", "P", "P", "P", "P", "B", "B", "B", "B", "B", "B", "P", "P", "P", "P", "P", "P", "B", "B", "B", "B", "B", "B", "P", "P", "P", "P", "P", "P", "Co", "Co", "Co", "Co", "Co", "Co", "Si", "Si", "Co", "Si", "Si", "Si", "Si", "Co", "Co", "Co", "Co", "Co", "Co", "Si", "Si", "Co", "Co", "Co", "Co", "Si", "Si", "Co", "Co", "Co", "Co", "Co", "Co", "Si", "Si", "Si", "Si", "Co", "Co", "Co", "Co", "Co", "Co", "Si", "Si", "Co", "Co"], "cartesian_positions_angstrom": [[-1.792, 5.627, -14.414], [-0.375, 8.525, -14.242], [2.254, 5.701, -14.38], [0.822, 2.416, -14.282], [-4.144, 4.564, -14.069], [-2.931, 7.716, -13.974], [-5.242, 6.654, -14.021], [-3.719, 10.05, -13.887], [-1.23, 1.458, -13.832], [0.232, 4.503, -13.788], [-2.043, 3.588, -13.387], [0.026, 6.599, -13.061], [-1.913, 9.46, -12.735], [-3.187, 5.984, -12.486], [-0.158, 0.45, -12.127], [-0.026, 2.869, -12.06], [-1.932, 11.526, -11.825], [-4.539, 7.835, -11.796], [-1.278, 5.031, -11.77], [1.575, 4.997, -11.775], [-1.581, 7.577, -11.78], [1.145, 7.899, -11.528], [-4.782, 9.637, -10.322], [-1.621, 9.592, -10.362], [-1.565, 3.322, -10.287], [-4.8, 6.426, -10.125], [1.583, 6.357, -10.062], [-1.592, 6.338, -10.07], [-3.188, 9.598, -9.159], [-0.01, 9.636, -9.178], [0.027, 3.207, -9.114], [0.008, 0.02, -9.007], [-3.204, 6.376, -9.012], [-0.01, 6.381, -8.961], [-3.185, 11.189, -7.949], [-3.204, 8.024, -7.95], [0.0, 1.633, -7.927], [-0.0, 8.047, -7.953], [-3.216, 4.771, -7.925], [0.012, 4.766, -7.9], [-1.602, 8.029, -6.812], [-1.606, 1.627, -6.803], [-4.802, 8.027, -6.802], [-1.606, 4.776, -6.792], [1.621, 4.786, -6.796], [-1.603, 11.193, -6.792], [-1.606, 3.2, -5.647], [-1.601, 6.407, -5.684], [-1.605, 9.608, -5.654], [-4.805, 6.408, -5.679], [1.612, 3.201, -5.653], [1.606, 6.412, -5.682], [3.206, 6.412, -4.54], [0.003, 3.204, -4.526], [0.002, 6.408, -4.542], [-0.002, 9.612, -4.523], [-3.203, 6.41, -4.541], [-3.202, 9.611, -4.522], [0.0, 1.602, -3.399], [0.0, 4.807, -3.399], [0.0, 8.012, -3.399], [-3.205, 4.807, -3.399], [-3.205, 8.012, -3.399], [-3.205, 11.216, -3.399], [-1.602, 11.216, -2.266], [-4.807, 8.012, -2.266], [1.602, 4.807, -2.266], [1.602, 8.012, -2.266], [-1.602, 4.807, -2.266], [-1.602, 8.012, -2.266], [-4.807, 6.409, -1.133], [1.602, 3.205, -1.133], [1.602, 6.409, -1.133], [-1.602, 3.205, -1.133], [-1.602, 6.409, -1.133], [-1.602, 9.614, -1.133], [0.0, 9.614, 0.0], [-3.205, 6.409, 0.0], [-3.205, 9.614, 0.0], [3.205, 6.409, 0.0], [0.0, 3.205, 0.0], [0.0, 6.409, 0.0], [-3.205, 4.807, 1.133], [-3.205, 8.012, 1.133], [-3.205, 11.216, 1.133], [0.0, 1.602, 1.133], [0.0, 4.807, 1.133], [0.0, 8.012, 1.133], [1.602, 8.012, 2.266], [-1.602, 4.807, 2.266], [-1.602, 8.012, 2.266], [-1.602, 11.216, 2.266], [-4.807, 8.012, 2.266], [1.602, 4.807, 2.266], [-1.602, 3.205, 3.399], [-1.602, 6.409, 3.399], [-1.602, 9.614, 3.399], [-4.807, 6.409, 3.399], [1.602, 3.205, 3.399], [1.602, 6.409, 3.399], [3.204, 6.412, 4.532], [0.0, 3.209, 4.532], [-0.002, 6.415, 4.532], [-0.0, 9.619, 4.533], [-3.205, 6.412, 4.534], [-3.206, 9.616, 4.534], [0.0, 1.606, 5.664], [-0.003, 4.816, 5.662], [-0.002, 8.019, 5.667], [-3.206, 4.812, 5.67], [-3.209, 8.014, 5.669], [-3.208, 11.22, 5.666], [1.605, 8.016, 6.794], [1.595, 4.815, 6.796], [-1.599, 4.816, 6.801], [-1.609, 11.226, 6.801], [-1.608, 8.024, 6.8], [-4.812, 8.018, 6.805], [-1.594, 3.205, 7.926], [1.604, 6.418, 7.931], [-1.602, 6.424, 7.932], [1.591, 3.219, 7.933], [-1.617, 9.63, 7.935], [-4.819, 6.416, 7.942], [0.004, 9.62, 9.034], [-3.209, 6.43, 9.06], [0.008, 6.421, 9.059], [-3.232, 9.659, 9.073], [0.001, 3.195, 9.082], [3.19, 6.415, 9.089], [-3.19, 4.802, 10.158], [-3.228, 8.059, 10.174], [0.014, 8.036, 10.18], [0.001, 4.811, 10.186], [-0.012, 1.587, 10.246], [-3.234, 11.249, 10.26], [-1.622, 8.062, 11.253], [-1.592, 4.81, 11.299], [-4.774, 4.812, 11.305], [-4.795, 7.988, 11.379], [-1.617, 1.631, 11.389], [1.535, 4.835, 11.412], [-1.659, 6.457, 12.316], [-1.479, 9.646, 12.438], [-4.502, 6.359, 12.49], [1.322, 6.464, 12.541], [-1.576, 3.26, 12.51], [1.476, 3.178, 12.533], [-3.005, 8.858, 13.758], [-0.394, 7.034, 13.906], [-3.175, 3.506, 13.934], [-2.926, 6.308, 14.1], [-0.078, 3.151, 14.186], [-2.108, 11.659, 14.277], [-5.824, 7.418, 14.376], [-4.2, 10.558, 14.522], [1.902, 6.303, 14.618], [-0.668, 5.256, 15.031], [1.084, 8.396, 15.066], [-1.934, 7.853, 15.646], [-3.666, 4.707, 15.778], [-4.356, 6.92, 16.062], [-2.747, 10.015, 16.13], [-1.475, 3.699, 16.37], [1.103, 4.599, 16.399], [-0.324, 1.535, 16.408], [0.174, 6.87, 16.422], [-3.234, 12.168, 16.602], [-4.758, 8.969, 16.855], [-2.189, 6.002, 16.873], [-0.574, 9.183, 16.892], [-2.887, 8.187, 17.799], [-4.561, 5.043, 17.807], [-1.926, 2.022, 18.095], [-0.363, 5.244, 18.149], [0.046, 3.138, 18.342], [1.696, 6.298, 18.306], [-5.353, 7.25, 18.377], [-3.721, 10.475, 18.37], [-2.373, 4.155, 18.635], [-0.729, 7.369, 18.643], [-1.55, 9.589, 18.956], [-3.135, 6.363, 18.996], [-4.647, 8.883, 19.801], [-3.026, 12.125, 19.816], [-0.634, 1.506, 20.128], [1.03, 4.641, 20.165], [-4.022, 4.791, 20.403], [-2.379, 7.998, 20.393], [0.152, 8.948, 20.442], [-1.431, 5.688, 20.455], [-1.018, 3.589, 20.786], [0.596, 6.8, 20.558], [-3.216, 10.248, 20.917], [-4.852, 7.069, 20.974]]}}], "notes_on_the_results": {"notes": ["in cells 1 and 2 the two interfaces together are rich in the semiconductor's anions, as the search could choose among a face's endings and add atoms; a real contact with fewer to draw on could have another barrier", "the search could add or remove atoms at the chemical potentials given, as if from a reservoir, and the interface energy includes what that gained; had the two crystals been their only source, with pure elements left over, the same cells would give 1.96 J/m², or less if those elements reacted in turn", "the learned potential has no spin; in r²SCAN the moments were started parallel, and some may have turned over; no other start was tried, though another order may lie lower, and the real crystal may be antiferromagnetic or nonmagnetic"]}, "run_times": ["structure search with the learned potential PET-MAD, 2 runs (152 to 195 atoms): 1,100 to 1,335 s each on 16 vCPUs (AMD EPYC).", "r²SCAN relaxation in our DFT code, 2 runs (152 to 195 atoms): 254 to 575 s each on 16 vCPUs (AMD EPYC).", "r²SCAN single point in our DFT code (152 atoms): 1,739 s on 16 vCPUs (AMD EPYC).", "r²SCAN single point in our DFT code (195 atoms): 660 s on 16 vCPUs (AMD EPYC).", "r²SCAN relaxation of the bulk contact, strained and unstrained, in our DFT code, 2 runs (12 atoms): 408 to 1,266 s each on 4 vCPUs (AMD EPYC, Intel Xeon)."]}